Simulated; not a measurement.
{"material": "amorphous Ge₂Y₂O₇ on 4H-SiC", "family": "amorphous insulators on GaN and silicon carbide", "design": {"channel": "4H-SiC", "host": "Y", "guest": "Ge", "share": 0.5, "nitrogen": 0}, "what": "one periodic stack of amorphous Ge₂Y₂O₇ and 4H-SiC(0001), with two interfaces", "formula": "Y18C120Ge18H24O75Si120", "method": "Quenched from the melt with the learned potential PET-MAD, and partly relaxed in r²SCAN with the channel's inner planes held. The barriers use this stack's line-up, HSE06 edges for the channel, and dielectric-dependent PBE0 edges for the vibrating glass. The channel is two mirrored halves, whose backs are capped with hydrogen and face each other across a gap.", "check_against_measurements": {"summary": "Barriers for holes were compared with 18 photoemission values from three groups, mostly of simple oxides on GaN. A change of insulator within one group's values was 0.63 eV off, against 1.03 eV for predicting no change, but among the metal oxides alone it was hardly better than predicting no change. Barriers for electrons failed the same check (1.6 eV off, no better than no change), and oxynitrides, the interface's own dipole and the other properties are unchecked.", "properties": {"barrier for holes": {"bar": "missed, with an error in a change of 0.63 eV, where 0.5 was allowed and predicting no change gives 1.03", "least_change_taken_as_resolved": "0.65 eV"}}, "failed": {"barrier for electrons": "an error in a change of 1.63 eV, against a bar of 0.50 and 1.60 for predicting no change"}}, "known_limit": "Against 12 measured cases on GaN and SiC, ten of this method's conduction edges were within about 0.8 eV, as often high as low. MgO's was about 3 eV too low, and that of an oxide of Al and Ti 1.5 eV too high. So a change in the barrier for electrons between insulators was no better than predicting none.", "caveats": ["By our own rule, a cell is partly crystallised if its cations' strongest Bragg peak is over half a perfect crystal's. Glassy ones have 0.15 to 0.4 of it, and some lie between.", "The hybrid's gaps of these glasses can miss those of real films by about 2 eV either way. Silica's is 9.9 eV against a measured 8.9 (Afanas'ev and Stesmans, 2000), and MgO's barriers on GaN are 2.3 eV for holes and 0.1 for electrons, against a measured 1.2 and 2.8 (Supardan and colleagues, 2019)."], "quench_ps": 13.8, "partly_crystallised": false, "strongest_bragg_peak_of_the_cations": 0.216, "barriers_ev": {"electrons": 0.034, "holes": 2.862}, "r2scan_gap_at_one_k_point_ev": 0.055, "largest_force_left_ev_angstrom": 1.171, "structure_from_learned_potential": {"lattice_angstrom": [[9.228, 5.328, 0.0], [-9.228, 5.328, 0.0], [0.0, 0.0, 45.713]], "sites_fractional": [["Si", 0.0034, 0.5043, 0.5996], ["Si", 0.1672, 0.8378, 0.6002], ["Si", 0.0009, 0.005, 0.5994], ["Si", 0.1686, 0.3387, 0.599], ["Si", 0.3348, 0.6709, 0.6011], ["Si", 0.3277, 0.1666, 0.5985], ["Si", 0.5008, 0.5056, 0.6019], ["Si", 0.6677, 0.837, 0.6012], ["Si", 0.499, 0.0027, 0.6011], ["Si", 0.6567, 0.3299, 0.5997], ["Si", 0.8317, 0.6683, 0.6003], ["Si", 0.8323, 0.1759, 0.5996], ["C", 0.1679, 0.6709, 0.5858], ["C", 0.3333, 0.003, 0.5854], ["C", 0.1646, 0.1701, 0.5849], ["C", 0.3345, 0.5039, 0.586], ["C", 0.5012, 0.8367, 0.5866], ["C", 0.4947, 0.3355, 0.5858], ["C", 0.6669, 0.6701, 0.5861], ["C", 0.8336, 0.0054, 0.5864], ["C", 0.6638, 0.1685, 0.5853], ["C", 0.8307, 0.4992, 0.5867], ["C", 0.9982, 0.8362, 0.5859], ["C", 0.0022, 0.3379, 0.5853], ["Si", 0.1671, 0.6675, 0.5449], ["Si", 0.3336, 0.0004, 0.5447], ["Si", 0.1662, 0.1672, 0.5442], ["Si", 0.3339, 0.5009, 0.545], ["Si", 0.5002, 0.8339, 0.5454], ["Si", 0.499, 0.3339, 0.5448], ["Si", 0.6665, 0.6673, 0.5451], ["Si", 0.833, 0.0005, 0.5451], ["Si", 0.6658, 0.1666, 0.5447], ["Si", 0.8327, 0.4997, 0.5452], ["Si", 0.9994, 0.8336, 0.5449], ["Si", 0.0005, 0.3342, 0.5444], ["C", 0.1667, 0.5, 0.5307], ["C", 0.3333, 0.8333, 0.5307], ["C", 0.1667, 1.0, 0.5307], ["C", 0.3333, 0.3333, 0.5307], ["C", 0.5, 0.6667, 0.5307], ["C", 0.5, 0.1667, 0.5307], ["C", 0.6667, 0.5, 0.5307], ["C", 0.8333, 0.8333, 0.5307], ["C", 0.6667, 1.0, 0.5307], ["C", 0.8333, 0.3333, 0.5307], ["C", 0.0, 0.6667, 0.5307], ["C", 0.0, 0.1667, 0.5307], ["Si", 0.1667, 0.5, 0.4893], ["Si", 0.3333, 0.8333, 0.4893], ["Si", 0.1667, 1.0, 0.4893], ["Si", 0.3333, 0.3333, 0.4893], ["Si", 0.5, 0.6667, 0.4893], ["Si", 0.5, 0.1667, 0.4893], ["Si", 0.6667, 0.5, 0.4893], ["Si", 0.8333, 0.8333, 0.4893], ["Si", 0.6667, 1.0, 0.4893], ["Si", 0.8333, 0.3333, 0.4893], ["Si", 0.0, 0.6667, 0.4893], ["Si", 0.0, 0.1667, 0.4893], ["C", 0.1667, 0.6667, 0.4755], ["C", 0.3333, 0.0, 0.4755], ["C", 0.1667, 0.1667, 0.4755], ["C", 0.3333, 0.5, 0.4755], ["C", 0.5, 0.8333, 0.4755], ["C", 0.5, 0.3333, 0.4755], ["C", 0.6667, 0.6667, 0.4755], ["C", 0.8333, 0.0, 0.4755], ["C", 0.6667, 0.1667, 0.4755], ["C", 0.8333, 0.5, 0.4755], ["C", 0.0, 0.8333, 0.4755], ["C", 0.0, 0.3333, 0.4755], ["Si", 0.1667, 0.6667, 0.4342], ["Si", 0.3333, 0.0, 0.4342], ["Si", 0.1667, 0.1667, 0.4342], ["Si", 0.3333, 0.5, 0.4342], ["Si", 0.5, 0.8333, 0.4342], ["Si", 0.5, 0.3333, 0.4342], ["Si", 0.6667, 0.6667, 0.4342], ["Si", 0.8333, 0.0, 0.4342], ["Si", 0.6667, 0.1667, 0.4342], ["Si", 0.8333, 0.5, 0.4342], ["Si", 0.0, 0.8333, 0.4342], ["Si", 0.0, 0.3333, 0.4342], ["C", 1.0, 0.5, 0.4206], ["C", 0.1667, 0.8333, 0.4206], ["C", 0.0, 0.0, 0.4206], ["C", 0.1667, 0.3333, 0.4206], ["C", 0.3333, 0.6667, 0.4206], ["C", 0.3333, 0.1667, 0.4206], ["C", 0.5, 0.5, 0.4206], ["C", 0.6667, 0.8333, 0.4206], ["C", 0.5, 1.0, 0.4206], ["C", 0.6667, 0.3333, 0.4206], ["C", 0.8333, 0.6667, 0.4206], ["C", 0.8333, 0.1667, 0.4206], ["Si", 1.0, 0.5, 0.3792], ["Si", 0.1667, 0.8333, 0.3792], ["Si", 0.0, 0.0, 0.3792], ["Si", 0.1667, 0.3333, 0.3792], ["Si", 0.3333, 0.6667, 0.3792], ["Si", 0.3333, 0.1667, 0.3792], ["Si", 0.5, 0.5, 0.3792], ["Si", 0.6667, 0.8333, 0.3792], ["Si", 0.5, 1.0, 0.3792], ["Si", 0.6667, 0.3333, 0.3792], ["Si", 0.8333, 0.6667, 0.3792], ["Si", 0.8333, 0.1667, 0.3792], ["C", 0.1667, 0.6667, 0.3654], ["C", 0.3333, 0.0, 0.3654], ["C", 0.1667, 0.1667, 0.3654], ["C", 0.3333, 0.5, 0.3654], ["C", 0.5, 0.8333, 0.3654], ["C", 0.5, 0.3333, 0.3654], ["C", 0.6667, 0.6667, 0.3654], ["C", 0.8333, 0.0, 0.3654], ["C", 0.6667, 0.1667, 0.3654], ["C", 0.8333, 0.5, 0.3654], ["C", 0.0, 0.8333, 0.3654], ["C", 0.0, 0.3333, 0.3654], ["H", 0.1667, 0.6667, 0.342], ["H", 0.3333, 0.0, 0.342], ["H", 0.1667, 0.1667, 0.342], ["H", 0.3333, 0.5, 0.342], ["H", 0.5, 0.8333, 0.342], ["H", 0.5, 0.3333, 0.342], ["H", 0.6667, 0.6667, 0.342], ["H", 0.8333, 0.0, 0.342], ["H", 0.6667, 0.1667, 0.342], ["H", 0.8333, 0.5, 0.342], ["H", 0.0, 0.8333, 0.342], ["H", 0.0, 0.3333, 0.342], ["Si", 0.9983, 0.5041, 0.9984], ["Si", 0.1648, 0.8319, 0.9974], ["Si", 0.9998, 0.0094, 0.9981], ["Si", 0.1679, 0.3379, 0.0004], ["Si", 0.3334, 0.6719, 0.9969], ["Si", 0.334, 0.1666, 0.9995], ["Si", 0.497, 0.5008, 0.0013], ["Si", 0.6655, 0.8359, 0.0011], ["Si", 0.5001, 0.0005, 0.0001], ["Si", 0.6653, 0.335, 0.001], ["Si", 0.8276, 0.6673, 0.0007], ["Si", 0.8316, 0.1703, 0.0008], ["C", 0.1665, 0.6685, 0.0129], ["C", 0.332, 0.9992, 0.0127], ["C", 0.1677, 0.1692, 0.0132], ["C", 0.3323, 0.5044, 0.0133], ["C", 0.4993, 0.8352, 0.0136], ["C", 0.4979, 0.3339, 0.0139], ["C", 0.6641, 0.6684, 0.0149], ["C", 0.8331, 0.0035, 0.0134], ["C", 0.665, 0.168, 0.0146], ["C", 0.831, 0.5027, 0.0139], ["C", 0.998, 0.8377, 0.0114], ["C", 0.9993, 0.336, 0.0133], ["Si", 0.167, 0.6671, 0.0541], ["Si", 0.3328, 0.9993, 0.0545], ["Si", 0.1667, 0.1667, 0.0547], ["Si", 0.3328, 0.5013, 0.0547], ["Si", 0.4992, 0.8334, 0.0548], ["Si", 0.4994, 0.3332, 0.0552], ["Si", 0.6663, 0.6669, 0.0556], ["Si", 0.8336, 0.0007, 0.055], ["Si", 0.6663, 0.1666, 0.0554], ["Si", 0.8333, 0.5007, 0.055], ["Si", 0.0, 0.8344, 0.0541], ["Si", 0.0, 0.3343, 0.0547], ["C", 0.1667, 0.5, 0.0687], ["C", 0.3333, 0.8333, 0.0687], ["C", 0.1667, 1.0, 0.0687], ["C", 0.3333, 0.3333, 0.0687], ["C", 0.5, 0.6667, 0.0687], ["C", 0.5, 0.1667, 0.0687], ["C", 0.6667, 0.5, 0.0687], ["C", 0.8333, 0.8333, 0.0687], ["C", 0.6667, 1.0, 0.0687], ["C", 0.8333, 0.3333, 0.0687], ["C", 0.0, 0.6667, 0.0687], ["C", 0.0, 0.1667, 0.0687], ["Si", 0.1667, 0.5, 0.1102], ["Si", 0.3333, 0.8333, 0.1102], ["Si", 0.1667, 1.0, 0.1102], ["Si", 0.3333, 0.3333, 0.1102], ["Si", 0.5, 0.6667, 0.1102], ["Si", 0.5, 0.1667, 0.1102], ["Si", 0.6667, 0.5, 0.1102], ["Si", 0.8333, 0.8333, 0.1102], ["Si", 0.6667, 1.0, 0.1102], ["Si", 0.8333, 0.3333, 0.1102], ["Si", 0.0, 0.6667, 0.1102], ["Si", 0.0, 0.1667, 0.1102], ["C", 0.1667, 0.6667, 0.124], ["C", 0.3333, 0.0, 0.124], ["C", 0.1667, 0.1667, 0.124], ["C", 0.3333, 0.5, 0.124], ["C", 0.5, 0.8333, 0.124], ["C", 0.5, 0.3333, 0.124], ["C", 0.6667, 0.6667, 0.124], ["C", 0.8333, 0.0, 0.124], ["C", 0.6667, 0.1667, 0.124], ["C", 0.8333, 0.5, 0.124], ["C", 0.0, 0.8333, 0.124], ["C", 0.0, 0.3333, 0.124], ["Si", 0.1667, 0.6667, 0.1652], ["Si", 0.3333, 0.0, 0.1652], ["Si", 0.1667, 0.1667, 0.1652], ["Si", 0.3333, 0.5, 0.1652], ["Si", 0.5, 0.8333, 0.1652], ["Si", 0.5, 0.3333, 0.1652], ["Si", 0.6667, 0.6667, 0.1652], ["Si", 0.8333, 0.0, 0.1652], ["Si", 0.6667, 0.1667, 0.1652], ["Si", 0.8333, 0.5, 0.1652], ["Si", 0.0, 0.8333, 0.1652], ["Si", 0.0, 0.3333, 0.1652], ["C", 1.0, 0.5, 0.1789], ["C", 0.1667, 0.8333, 0.1789], ["C", 0.0, 0.0, 0.1789], ["C", 0.1667, 0.3333, 0.1789], ["C", 0.3333, 0.6667, 0.1789], ["C", 0.3333, 0.1667, 0.1789], ["C", 0.5, 0.5, 0.1789], ["C", 0.6667, 0.8333, 0.1789], ["C", 0.5, 1.0, 0.1789], ["C", 0.6667, 0.3333, 0.1789], ["C", 0.8333, 0.6667, 0.1789], ["C", 0.8333, 0.1667, 0.1789], ["Si", 1.0, 0.5, 0.2203], ["Si", 0.1667, 0.8333, 0.2203], ["Si", 0.0, 0.0, 0.2203], ["Si", 0.1667, 0.3333, 0.2203], ["Si", 0.3333, 0.6667, 0.2203], ["Si", 0.3333, 0.1667, 0.2203], ["Si", 0.5, 0.5, 0.2203], ["Si", 0.6667, 0.8333, 0.2203], ["Si", 0.5, 1.0, 0.2203], ["Si", 0.6667, 0.3333, 0.2203], ["Si", 0.8333, 0.6667, 0.2203], ["Si", 0.8333, 0.1667, 0.2203], ["C", 0.1667, 0.6667, 0.2341], ["C", 0.3333, 0.0, 0.2341], ["C", 0.1667, 0.1667, 0.2341], ["C", 0.3333, 0.5, 0.2341], ["C", 0.5, 0.8333, 0.2341], ["C", 0.5, 0.3333, 0.2341], ["C", 0.6667, 0.6667, 0.2341], ["C", 0.8333, 0.0, 0.2341], ["C", 0.6667, 0.1667, 0.2341], ["C", 0.8333, 0.5, 0.2341], ["C", 0.0, 0.8333, 0.2341], ["C", 0.0, 0.3333, 0.2341], ["H", 0.1667, 0.6667, 0.2575], ["H", 0.3333, 0.0, 0.2575], ["H", 0.1667, 0.1667, 0.2575], ["H", 0.3333, 0.5, 0.2575], ["H", 0.5, 0.8333, 0.2575], ["H", 0.5, 0.3333, 0.2575], ["H", 0.6667, 0.6667, 0.2575], ["H", 0.8333, 0.0, 0.2575], ["H", 0.6667, 0.1667, 0.2575], ["H", 0.8333, 0.5, 0.2575], ["H", 0.0, 0.8333, 0.2575], ["H", 0.0, 0.3333, 0.2575], ["O", 0.5953, 0.6577, 0.9136], ["Y", 0.7476, 0.0712, 0.782], ["O", 0.8339, 0.1947, 0.6344], ["O", 0.4634, 0.8386, 0.8761], ["Y", 0.992, 0.6273, 0.7257], ["O", 0.0069, 0.2684, 0.9142], ["O", 0.659, 0.3188, 0.9652], ["O", 0.4032, 0.0972, 0.7189], ["O", 0.9381, 0.404, 0.7021], ["O", 0.2673, 0.3723, 0.7994], ["O", 0.1283, 0.6018, 0.9088], ["Y", 0.1716, 0.3963, 0.7586], ["O", 0.248, 0.4628, 0.7077], ["O", 0.1898, 0.1661, 0.9159], ["Y", 0.4929, 0.249, 0.7575], ["Y", 0.2627, 0.254, 0.869], ["O", 0.8332, 0.6636, 0.636], ["O", 0.3102, 0.9749, 0.9124], ["O", 0.5122, 0.518, 0.6367], ["Ge", 0.1795, 0.1981, 0.6566], ["O", 0.5583, 0.7723, 0.7065], ["O", 0.9978, 0.1589, 0.7653], ["O", 0.2227, 0.803, 0.7458], ["Ge", 0.3375, 0.1344, 0.9267], ["O", 0.1242, 0.6964, 0.6874], ["O", 0.3048, 0.1586, 0.6346], ["Ge", 0.2418, 0.9738, 0.736], ["Ge", 0.5625, 0.8212, 0.8476], ["O", 0.1738, 0.3411, 0.9645], ["O", 0.63, 0.9756, 0.8247], ["Y", 0.5639, 0.6765, 0.7504], ["O", 0.2213, 0.4415, 0.8576], ["Ge", 0.7812, 0.2546, 0.7169], ["Y", 0.1189, 0.0898, 0.8043], ["O", 0.6978, 0.5118, 0.8754], ["Ge", 0.7286, 0.6849, 0.8866], ["O", 0.1588, 0.8266, 0.9621], ["O", 0.0465, 0.1852, 0.8397], ["O", 0.2532, 0.0701, 0.7677], ["Ge", 0.3542, 0.8047, 0.7713], ["O", 0.3482, 0.6903, 0.962], ["Y", 0.9251, 0.974, 0.7307], ["O", 0.8207, 0.1705, 0.9644], ["Y", 0.3525, 0.7979, 0.9206], ["O", 0.4693, 0.288, 0.9062], ["O", 0.6118, 0.253, 0.8587], ["Y", 0.6547, 0.6676, 0.6714], ["O", 0.843, 0.8682, 0.6876], ["O", 0.8711, 0.2861, 0.81], ["O", 0.8352, 0.6121, 0.6907], ["Ge", 0.645, 0.666, 0.9497], ["O", 0.8333, 0.4332, 0.9124], ["O", 0.0158, 0.0241, 0.6358], ["O", 0.9431, 0.8684, 0.8067], ["Y", 0.9842, 0.6719, 0.9334], ["Ge", 0.992, 0.4209, 0.9026], ["Ge", 0.6535, 0.3281, 0.8937], ["O", 0.5067, 0.5086, 0.9655], ["O", 0.8039, 0.6628, 0.9639], ["Ge", 0.0781, 0.1988, 0.9404], ["O", 0.5169, 0.0114, 0.9635], ["O", 0.6513, 0.5893, 0.7878], ["O", 0.5231, 0.929, 0.7535], ["Y", 0.0147, 0.8158, 0.6688], ["O", 0.6948, 0.7716, 0.8575], ["O", 0.9382, 0.3734, 0.8663], ["Ge", 0.8412, 0.7138, 0.787], ["O", 0.5536, 0.5253, 0.7104], ["Y", 0.182, 0.5501, 0.6692], ["O", 0.0539, 0.1591, 0.6846], ["Ge", 0.5377, 0.9259, 0.7101], ["O", 0.0, 0.0377, 0.962], ["O", 0.6833, 0.8452, 0.6366], ["O", 0.9836, 0.5094, 0.9639], ["Y", 0.4469, 0.0534, 0.8342], ["Ge", 0.0359, 0.3447, 0.839], ["O", 0.0099, 0.5019, 0.6351], ["O", 0.3537, 0.3477, 0.7457], ["O", 0.3329, 0.665, 0.6359], ["Ge", 0.3483, 0.4987, 0.8277], ["O", 0.1658, 0.8481, 0.6347], ["Ge", 0.3695, 0.3984, 0.7087], ["O", 0.6679, 0.8268, 0.965], ["O", 0.1141, 0.5056, 0.8151], ["O", 0.6325, 0.3184, 0.6349], ["O", 0.8684, 0.564, 0.8044], ["O", 0.451, 0.4317, 0.845], ["Y", 0.6406, 0.4311, 0.8281], ["O", 0.0118, 0.4853, 0.7596], ["O", 0.7729, 0.0838, 0.7115], ["O", 0.3364, 0.8758, 0.8031], ["Y", 0.8196, 0.4472, 0.6625], ["O", 0.3395, 0.1692, 0.9639], ["O", 0.3463, 0.639, 0.7642], ["Y", 0.4649, 0.1411, 0.6678], ["O", 0.8978, 0.7404, 0.7508], ["O", 0.6366, 0.1635, 0.9125], ["Ge", 0.6697, 0.1738, 0.9493], ["O", 0.6618, 0.2674, 0.6921], ["O", 0.0989, 0.9308, 0.7127], ["Ge", 0.9554, 0.4657, 0.7956], ["O", 0.8901, 0.7675, 0.9048], ["O", 0.497, 0.0128, 0.636], ["O", 0.4527, 0.6832, 0.8216], ["O", 0.1737, 0.3368, 0.6355], ["O", 0.7458, 0.8814, 0.7619], ["O", 0.2671, 0.1015, 0.8403], ["Y", 0.8315, 0.0396, 0.6645], ["O", 0.7161, 0.2472, 0.7523], ["O", 0.5361, 0.2331, 0.8018], ["O", 0.3406, 0.2724, 0.6809]]}, "structure_after_r2scan": {"lattice_angstrom": [[9.228, 5.328, 0.0], [-9.228, 5.328, 0.0], [0.0, 0.0, 45.713]], "sites_fractional": [["Si", 0.0068, 0.5033, 0.5999], ["Si", 0.1705, 0.8371, 0.6006], ["Si", 0.0021, 0.0022, 0.5989], ["Si", 0.169, 0.3343, 0.5997], ["Si", 0.3365, 0.6681, 0.601], ["Si", 0.3288, 0.1644, 0.598], ["Si", 0.5003, 0.5009, 0.601], ["Si", 0.6674, 0.8317, 0.6003], ["Si", 0.5014, 0.9984, 0.6003], ["Si", 0.6563, 0.3267, 0.5993], ["Si", 0.8334, 0.6656, 0.5999], ["Si", 0.8333, 0.1738, 0.6001], ["C", 0.1691, 0.6694, 0.586], ["C", 0.3351, 0.0008, 0.5856], ["C", 0.1651, 0.1674, 0.5849], ["C", 0.3332, 0.4995, 0.5862], ["C", 0.5015, 0.8323, 0.5863], ["C", 0.4949, 0.3322, 0.5854], ["C", 0.6669, 0.6658, 0.5859], ["C", 0.8334, 0.0025, 0.587], ["C", 0.6651, 0.1656, 0.5854], ["C", 0.8317, 0.4959, 0.5872], ["C", 0.9997, 0.8336, 0.5862], ["C", 0.0029, 0.3351, 0.5861], ["Si", 0.1678, 0.6676, 0.5449], ["Si", 0.3342, 0.0002, 0.5446], ["Si", 0.1666, 0.1673, 0.5441], ["Si", 0.3337, 0.5003, 0.5449], ["Si", 0.5005, 0.8332, 0.545], ["Si", 0.4994, 0.3336, 0.5445], ["Si", 0.6668, 0.6667, 0.5449], ["Si", 0.8334, 0.0007, 0.5451], ["Si", 0.6665, 0.1665, 0.5446], ["Si", 0.8333, 0.4991, 0.5452], ["Si", 0.0002, 0.8334, 0.5448], ["Si", 0.001, 0.334, 0.5447], ["C", 0.1667, 0.5, 0.5307], ["C", 0.3333, 0.8333, 0.5307], ["C", 0.1667, 1.0, 0.5307], ["C", 0.3333, 0.3333, 0.5307], ["C", 0.5, 0.6667, 0.5307], ["C", 0.5, 0.1667, 0.5307], ["C", 0.6667, 0.5, 0.5307], ["C", 0.8333, 0.8333, 0.5307], ["C", 0.6667, 1.0, 0.5307], ["C", 0.8333, 0.3333, 0.5307], ["C", 0.0, 0.6667, 0.5307], ["C", 0.0, 0.1667, 0.5307], ["Si", 0.1667, 0.5, 0.4893], ["Si", 0.3333, 0.8333, 0.4893], ["Si", 0.1667, 1.0, 0.4893], ["Si", 0.3333, 0.3333, 0.4893], ["Si", 0.5, 0.6667, 0.4893], ["Si", 0.5, 0.1667, 0.4893], ["Si", 0.6667, 0.5, 0.4893], ["Si", 0.8333, 0.8333, 0.4893], ["Si", 0.6667, 1.0, 0.4893], ["Si", 0.8333, 0.3333, 0.4893], ["Si", 0.0, 0.6667, 0.4893], ["Si", 0.0, 0.1667, 0.4893], ["C", 0.1667, 0.6667, 0.4755], ["C", 0.3333, 0.0, 0.4755], ["C", 0.1667, 0.1667, 0.4755], ["C", 0.3333, 0.5, 0.4755], ["C", 0.5, 0.8333, 0.4755], ["C", 0.5, 0.3333, 0.4755], ["C", 0.6667, 0.6667, 0.4755], ["C", 0.8333, 0.0, 0.4755], ["C", 0.6667, 0.1667, 0.4755], ["C", 0.8333, 0.5, 0.4755], ["C", 0.0, 0.8333, 0.4755], ["C", 0.0, 0.3333, 0.4755], ["Si", 0.1667, 0.6667, 0.4342], ["Si", 0.3333, 0.0, 0.4342], ["Si", 0.1667, 0.1667, 0.4342], ["Si", 0.3333, 0.5, 0.4342], ["Si", 0.5, 0.8333, 0.4342], ["Si", 0.5, 0.3333, 0.4342], ["Si", 0.6667, 0.6667, 0.4342], ["Si", 0.8333, 0.0, 0.4342], ["Si", 0.6667, 0.1667, 0.4342], ["Si", 0.8333, 0.5, 0.4342], ["Si", 0.0, 0.8333, 0.4342], ["Si", 0.0, 0.3333, 0.4342], ["C", 1.0, 0.5, 0.4206], ["C", 0.1667, 0.8333, 0.4206], ["C", 0.0, 0.0, 0.4206], ["C", 0.1667, 0.3333, 0.4206], ["C", 0.3333, 0.6667, 0.4206], ["C", 0.3333, 0.1667, 0.4206], ["C", 0.5, 0.5, 0.4206], ["C", 0.6667, 0.8333, 0.4206], ["C", 0.5, 1.0, 0.4206], ["C", 0.6667, 0.3333, 0.4206], ["C", 0.8333, 0.6667, 0.4206], ["C", 0.8333, 0.1667, 0.4206], ["Si", 1.0, 0.5, 0.3792], ["Si", 0.1667, 0.8333, 0.3792], ["Si", 0.0, 0.0, 0.3792], ["Si", 0.1667, 0.3333, 0.3792], ["Si", 0.3333, 0.6667, 0.3792], ["Si", 0.3333, 0.1667, 0.3792], ["Si", 0.5, 0.5, 0.3792], ["Si", 0.6667, 0.8333, 0.3792], ["Si", 0.5, 1.0, 0.3792], ["Si", 0.6667, 0.3333, 0.3792], ["Si", 0.8333, 0.6667, 0.3792], ["Si", 0.8333, 0.1667, 0.3792], ["C", 0.1667, 0.6667, 0.3654], ["C", 0.3333, 0.0, 0.3654], ["C", 0.1667, 0.1667, 0.3654], ["C", 0.3333, 0.5, 0.3654], ["C", 0.5, 0.8333, 0.3654], ["C", 0.5, 0.3333, 0.3654], ["C", 0.6667, 0.6667, 0.3654], ["C", 0.8333, 0.0, 0.3654], ["C", 0.6667, 0.1667, 0.3654], ["C", 0.8333, 0.5, 0.3654], ["C", 0.0, 0.8333, 0.3654], ["C", 0.0, 0.3333, 0.3654], ["H", 0.1667, 0.6667, 0.342], ["H", 0.3333, 0.0, 0.342], ["H", 0.1667, 0.1667, 0.342], ["H", 0.3333, 0.5, 0.342], ["H", 0.5, 0.8333, 0.342], ["H", 0.5, 0.3333, 0.342], ["H", 0.6667, 0.6667, 0.342], ["H", 0.8333, 0.0, 0.342], ["H", 0.6667, 0.1667, 0.342], ["H", 0.8333, 0.5, 0.342], ["H", 0.0, 0.8333, 0.342], ["H", 0.0, 0.3333, 0.342], ["Si", 0.9997, 0.5003, 0.9988], ["Si", 0.1642, 0.8296, 0.9982], ["Si", 0.0005, 0.0053, 0.9987], ["Si", 0.169, 0.3343, 0.0002], ["Si", 0.3339, 0.6694, 0.9972], ["Si", 0.3345, 0.1631, 0.9999], ["Si", 0.4979, 0.4979, 0.0012], ["Si", 0.666, 0.8328, 0.0008], ["Si", 0.5004, 0.9979, 0.0007], ["Si", 0.6663, 0.3321, 0.0007], ["Si", 0.8302, 0.6653, 0.0008], ["Si", 0.8336, 0.1672, 0.0012], ["C", 0.167, 0.6659, 0.0131], ["C", 0.3322, 0.9964, 0.0131], ["C", 0.1685, 0.1664, 0.0134], ["C", 0.3329, 0.5017, 0.0131], ["C", 0.5, 0.8325, 0.0136], ["C", 0.4989, 0.3313, 0.0137], ["C", 0.6653, 0.6658, 0.0146], ["C", 0.8332, 1.0, 0.0136], ["C", 0.6664, 0.166, 0.0146], ["C", 0.832, 0.4999, 0.0137], ["C", 0.9982, 0.8351, 0.0121], ["C", 0.0011, 0.3332, 0.0134], ["Si", 0.1672, 0.6667, 0.0542], ["Si", 0.3329, 0.9988, 0.0546], ["Si", 0.167, 0.1664, 0.0548], ["Si", 0.3329, 0.5008, 0.0546], ["Si", 0.4996, 0.8329, 0.0548], ["Si", 0.4998, 0.3329, 0.0551], ["Si", 0.6666, 0.6666, 0.0554], ["Si", 0.8334, 0.9999, 0.055], ["Si", 0.6667, 0.1665, 0.0554], ["Si", 0.8333, 0.5002, 0.0549], ["Si", 0.9999, 0.834, 0.0543], ["Si", 0.0006, 0.3338, 0.0548], ["C", 0.1667, 0.5, 0.0687], ["C", 0.3333, 0.8333, 0.0687], ["C", 0.1667, 1.0, 0.0687], ["C", 0.3333, 0.3333, 0.0687], ["C", 0.5, 0.6667, 0.0687], ["C", 0.5, 0.1667, 0.0687], ["C", 0.6667, 0.5, 0.0687], ["C", 0.8333, 0.8333, 0.0687], ["C", 0.6667, 1.0, 0.0687], ["C", 0.8333, 0.3333, 0.0687], ["C", 0.0, 0.6667, 0.0687], ["C", 0.0, 0.1667, 0.0687], ["Si", 0.1667, 0.5, 0.1102], ["Si", 0.3333, 0.8333, 0.1102], ["Si", 0.1667, 1.0, 0.1102], ["Si", 0.3333, 0.3333, 0.1102], ["Si", 0.5, 0.6667, 0.1102], ["Si", 0.5, 0.1667, 0.1102], ["Si", 0.6667, 0.5, 0.1102], ["Si", 0.8333, 0.8333, 0.1102], ["Si", 0.6667, 1.0, 0.1102], ["Si", 0.8333, 0.3333, 0.1102], ["Si", 0.0, 0.6667, 0.1102], ["Si", 0.0, 0.1667, 0.1102], ["C", 0.1667, 0.6667, 0.124], ["C", 0.3333, 0.0, 0.124], ["C", 0.1667, 0.1667, 0.124], ["C", 0.3333, 0.5, 0.124], ["C", 0.5, 0.8333, 0.124], ["C", 0.5, 0.3333, 0.124], ["C", 0.6667, 0.6667, 0.124], ["C", 0.8333, 0.0, 0.124], ["C", 0.6667, 0.1667, 0.124], ["C", 0.8333, 0.5, 0.124], ["C", 0.0, 0.8333, 0.124], ["C", 0.0, 0.3333, 0.124], ["Si", 0.1667, 0.6667, 0.1652], ["Si", 0.3333, 0.0, 0.1652], ["Si", 0.1667, 0.1667, 0.1652], ["Si", 0.3333, 0.5, 0.1652], ["Si", 0.5, 0.8333, 0.1652], ["Si", 0.5, 0.3333, 0.1652], ["Si", 0.6667, 0.6667, 0.1652], ["Si", 0.8333, 0.0, 0.1652], ["Si", 0.6667, 0.1667, 0.1652], ["Si", 0.8333, 0.5, 0.1652], ["Si", 0.0, 0.8333, 0.1652], ["Si", 0.0, 0.3333, 0.1652], ["C", 1.0, 0.5, 0.1789], ["C", 0.1667, 0.8333, 0.1789], ["C", 0.0, 0.0, 0.1789], ["C", 0.1667, 0.3333, 0.1789], ["C", 0.3333, 0.6667, 0.1789], ["C", 0.3333, 0.1667, 0.1789], ["C", 0.5, 0.5, 0.1789], ["C", 0.6667, 0.8333, 0.1789], ["C", 0.5, 1.0, 0.1789], ["C", 0.6667, 0.3333, 0.1789], ["C", 0.8333, 0.6667, 0.1789], ["C", 0.8333, 0.1667, 0.1789], ["Si", 1.0, 0.5, 0.2203], ["Si", 0.1667, 0.8333, 0.2203], ["Si", 0.0, 0.0, 0.2203], ["Si", 0.1667, 0.3333, 0.2203], ["Si", 0.3333, 0.6667, 0.2203], ["Si", 0.3333, 0.1667, 0.2203], ["Si", 0.5, 0.5, 0.2203], ["Si", 0.6667, 0.8333, 0.2203], ["Si", 0.5, 1.0, 0.2203], ["Si", 0.6667, 0.3333, 0.2203], ["Si", 0.8333, 0.6667, 0.2203], ["Si", 0.8333, 0.1667, 0.2203], ["C", 0.1667, 0.6667, 0.2341], ["C", 0.3333, 0.0, 0.2341], ["C", 0.1667, 0.1667, 0.2341], ["C", 0.3333, 0.5, 0.2341], ["C", 0.5, 0.8333, 0.2341], ["C", 0.5, 0.3333, 0.2341], ["C", 0.6667, 0.6667, 0.2341], ["C", 0.8333, 0.0, 0.2341], ["C", 0.6667, 0.1667, 0.2341], ["C", 0.8333, 0.5, 0.2341], ["C", 0.0, 0.8333, 0.2341], ["C", 0.0, 0.3333, 0.2341], ["H", 0.1667, 0.6667, 0.2575], ["H", 0.3333, 0.0, 0.2575], ["H", 0.1667, 0.1667, 0.2575], ["H", 0.3333, 0.5, 0.2575], ["H", 0.5, 0.8333, 0.2575], ["H", 0.5, 0.3333, 0.2575], ["H", 0.6667, 0.6667, 0.2575], ["H", 0.8333, 0.0, 0.2575], ["H", 0.6667, 0.1667, 0.2575], ["H", 0.8333, 0.5, 0.2575], ["H", 0.0, 0.8333, 0.2575], ["H", 0.0, 0.3333, 0.2575], ["O", 0.6115, 0.648, 0.9134], ["Y", 0.759, 0.0411, 0.7826], ["O", 0.8337, 0.1901, 0.6358], ["O", 0.4723, 0.8265, 0.8739], ["Y", 0.9859, 0.5887, 0.7253], ["O", 0.0144, 0.2516, 0.9134], ["O", 0.662, 0.3137, 0.9647], ["O", 0.4038, 0.0175, 0.7142], ["O", 0.9352, 0.3682, 0.7006], ["O", 0.2867, 0.3324, 0.7994], ["O", 0.1361, 0.5846, 0.9082], ["Y", 0.191, 0.3763, 0.7607], ["O", 0.2472, 0.4313, 0.7092], ["O", 0.1894, 0.1416, 0.9165], ["Y", 0.4982, 0.2024, 0.7573], ["Y", 0.2564, 0.2035, 0.8688], ["O", 0.8346, 0.6599, 0.6358], ["O", 0.307, 0.9498, 0.9132], ["O", 0.5051, 0.5023, 0.6361], ["Ge", 0.1742, 0.1805, 0.6566], ["O", 0.5391, 0.7505, 0.7066], ["O", 0.015, 0.1383, 0.7648], ["O", 0.2198, 0.7528, 0.7489], ["Ge", 0.3367, 0.1103, 0.9281], ["O", 0.1347, 0.677, 0.6892], ["O", 0.3056, 0.1538, 0.6342], ["Ge", 0.2429, 0.9189, 0.735], ["Ge", 0.5667, 0.7875, 0.8472], ["O", 0.177, 0.3328, 0.9642], ["O", 0.6375, 0.9354, 0.8226], ["Y", 0.6003, 0.6422, 0.7491], ["O", 0.2211, 0.3943, 0.857], ["Ge", 0.7768, 0.2303, 0.7163], ["Y", 0.1351, 0.0572, 0.802], ["O", 0.6974, 0.4807, 0.8758], ["Ge", 0.7367, 0.6577, 0.8861], ["O", 0.1525, 0.8227, 0.9631], ["O", 0.0444, 0.1413, 0.8371], ["O", 0.2709, 0.0346, 0.7645], ["Ge", 0.3629, 0.7669, 0.7732], ["O", 0.3472, 0.6855, 0.962], ["Y", 0.9444, 0.9771, 0.7268], ["O", 0.824, 0.1643, 0.9649], ["Y", 0.362, 0.7804, 0.9192], ["O", 0.4686, 0.2573, 0.9062], ["O", 0.6149, 0.218, 0.8594], ["Y", 0.6598, 0.6489, 0.6679], ["O", 0.8435, 0.8468, 0.6869], ["O", 0.8679, 0.2484, 0.8103], ["O", 0.8405, 0.5791, 0.6887], ["Ge", 0.6519, 0.6604, 0.9501], ["O", 0.8395, 0.4093, 0.9115], ["O", 0.016, 0.0207, 0.6356], ["O", 0.9706, 0.8321, 0.7971], ["Y", 0.9949, 0.6602, 0.9337], ["Ge", 0.9994, 0.4035, 0.9014], ["Ge", 0.6547, 0.2998, 0.894], ["O", 0.5098, 0.505, 0.9654], ["O", 0.8114, 0.6599, 0.9636], ["Ge", 0.0843, 0.187, 0.9406], ["O", 0.5174, 0.0079, 0.9643], ["O", 0.6571, 0.5693, 0.7948], ["O", 0.525, 0.9199, 0.756], ["Y", 0.0147, 0.7831, 0.6693], ["O", 0.7012, 0.7433, 0.8571], ["O", 0.9523, 0.354, 0.8646], ["Ge", 0.8453, 0.6595, 0.7874], ["O", 0.5569, 0.5106, 0.7064], ["Y", 0.1968, 0.5383, 0.6695], ["O", 0.0476, 0.1318, 0.686], ["Ge", 0.5395, 0.9081, 0.7157], ["O", 0.0, 0.0289, 0.9625], ["O", 0.6801, 0.8311, 0.6362], ["O", 0.9879, 0.5009, 0.9643], ["Y", 0.4516, 0.0131, 0.8356], ["Ge", 0.0403, 0.3042, 0.8386], ["O", 0.0198, 0.5045, 0.6358], ["O", 0.3813, 0.3266, 0.7452], ["O", 0.3371, 0.6607, 0.6359], ["Ge", 0.3574, 0.4555, 0.8287], ["O", 0.1734, 0.8491, 0.6356], ["Ge", 0.3757, 0.3763, 0.7087], ["O", 0.6678, 0.8199, 0.9645], ["O", 0.1215, 0.4528, 0.8111], ["O", 0.627, 0.3067, 0.6349], ["O", 0.8752, 0.5215, 0.8057], ["O", 0.4512, 0.3843, 0.8472], ["Y", 0.6411, 0.3904, 0.8287], ["O", 0.0183, 0.4501, 0.7583], ["O", 0.7477, 0.0501, 0.7097], ["O", 0.3409, 0.8333, 0.8051], ["Y", 0.8198, 0.4092, 0.661], ["O", 0.3406, 0.1617, 0.9642], ["O", 0.3808, 0.6168, 0.7649], ["Y", 0.4605, 0.1232, 0.665], ["O", 0.8281, 0.6258, 0.7499], ["O", 0.6403, 0.1414, 0.9135], ["Ge", 0.673, 0.1661, 0.9503], ["O", 0.6505, 0.2427, 0.6936], ["O", 0.0794, 0.873, 0.7181], ["Ge", 0.9581, 0.4221, 0.7942], ["O", 0.9041, 0.7431, 0.9016], ["O", 0.5025, 0.9994, 0.6356], ["O", 0.4445, 0.6408, 0.8248], ["O", 0.1731, 0.3268, 0.637], ["O", 0.7579, 0.8668, 0.7562], ["O", 0.2698, 0.0583, 0.8393], ["Y", 0.8263, 0.0173, 0.6622], ["O", 0.7255, 0.2211, 0.7526], ["O", 0.5379, 0.1932, 0.8016], ["O", 0.3285, 0.2354, 0.6833]]}, "definitions": "The barrier for holes is the channel's valence edge less the insulator's, and that for electrons is the insulator's conduction edge less the channel's. By our own rule, the glass's valence edge passes over one filled level for every 20 anions, which in oxides usually puts it 0.2 to 0.7 eV under the highest, and with nitrogen can put it further. Its conduction edge passes over up to as many empty levels that are spread over fewer than ten atoms.", "run_times": ["r²SCAN and HSE06 on the channel's crystal (8 atoms): 8 s on 16 vCPUs (Intel Xeon).", "melt, quench and vibrations of the glass with PET-MAD, 6 runs (110 atoms): 1,279 to 2,156 s each on 4 vCPUs (AMD EPYC, Intel Xeon).", "r²SCAN relaxation of the glass in the DFT code, 6 runs (110 atoms): 194 to 451 s each on 16 vCPUs (AMD EPYC, Intel Xeon).", "levels of the glass in the DFT code, once with HSE06 and twice with dielectric-dependent PBE0, 6 runs (110 atoms): 304 to 824 s each on 16 vCPUs (AMD EPYC, Intel Xeon).", "melt and quench of the insulator on the channel with PET-MAD, 10 runs (279 atoms): 930 to 4,121 s each on 16 vCPUs (AMD EPYC).", "r²SCAN relaxation of the stack in the DFT code, 10 runs (375 atoms): 166 to 498 s each on 16 vCPUs (AMD EPYC, Intel Xeon)."]}